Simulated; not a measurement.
{"formula": "LaY3S4", "space_group": "Cmmm", "property": "Bader charges", "method": {"name": "r²SCAN, with Bader's analysis of the density", "program": "our DFT code", "known_error": "In our tests on over 100 crystals, our DFT code's and VASP's mean charges of an element differed by 0.01 e in the median, and by about 0.3 e at most, in perchlorates, where our DFT code's match a calculation with all the electrons."}, "notes": ["Sites are numbered by element in the order of the structure's list, and are given only where an element's atoms differ by 0.05 e or more.", "A Bader charge is not an oxidation state: in a salt it's usually smaller, and in an alloy it also counts how the atoms share the space.", "Our own script averages the atoms' charges, and gives any maximum of the density on a bond between two like atoms of a non-metal or metalloid to those atoms.", "Electrons between the atoms, as in an electride, count as an atom's unless the density has a maximum there."], "values": {"mean_charges_e": {"La": 1.49, "Y": 1.75, "S": -1.68}, "charges_of_unlike_sites_e": {"Y1": 1.79, "Y2": 1.73}, "mean_basin_volumes_Å3": {"La": 21.8, "Y": 15.6, "S": 27.2}}, "structure": {"cell": {"a": 7.982, "b": 11.243, "c": 3.957}, "sites": [["La", "2a", 0, 0, 0], ["Y", "2b", 0.5, 0, 0], ["Y", "4f", 0.25, 0.25, 0.5], ["S", "4h", 0.2637, 0, 0.5], ["S", "4i", 0, 0.2567, 0]], "relaxed_in": "r²SCAN", "starting_structure": "a calculated one from the Alexandria database"}, "ground_state": {"method": "r²SCAN", "program": "our DFT code", "energy_above_hull_meV_per_atom": 14, "magnetic_order": "none"}, "run_times": {"this_property": ["Our DFT code, r²SCAN single point with Bader charges (8 atoms, 528 k-points): 24 s on 4 vCPUs (AMD EPYC)."]}}